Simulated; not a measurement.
{"property": "binding of a point defect to a dislocation", "host": "BAs", "host_structure": "zinc-blende", "dislocation": "30° Shockley partial", "burgers_vector": "1/6⟨112⟩, 1.95 Å long", "line": "⟨110⟩", "glide_plane": "{111}", "core": "B core", "form": "glide set, with its core atoms paired along the line", "defect": "B vacancy", "series": ["Substitutes for B, and its vacancy, at the 30° Shockley partial (B core) in BAs, by defect", "B vacancy at the dislocations of BAs, by dislocation"], "definition": "The defect's energy in the perfect crystal less that at its best place found at the core, each over the same cell without it, so that a positive value means attraction. The defect is defined by the atoms added and removed, and may take any shape. The main value has the Fermi level at the middle of each method's own gap, and on each side the charge that HSE06 makes stable there, among those found. The cores' own bands keep their filling.", "cell": "A periodic cell of 576 atoms, 13.5 Å long along the line, has two straight dislocations of opposite sign, joined by a ribbon of intrinsic stacking fault. Each lies 16 Å from the nearest other, and the cell was strained to cancel its mean stress, except along the line. The two cores are chemically unlike, and can carry opposite charges, which shifts each one's electrostatic potential. One dislocation takes the defect.", "method": "Plane-wave PAW DFT in our DFT code, at 0 K, with no vibrations or spin–orbit coupling. Every run has a cutoff of 330 eV (the middle of its fade, and below the program's default for many elements), with our DFT code's larger frozen core for As, and Gaussian smearing of 0.01 eV. r²SCAN relaxed the structures, at its own lattice. The values in HSE06 and a dielectric-dependent r²SCAN hybrid (10.7% exact exchange, which is 1/ε∞ in r²SCAN) are single points on those. Each supercell's energy follows our DFT code's search for lower electronic states, magnetic ones included. The reference is a perfect supercell of 576 atoms with the same length along the line. Forces are under 0.02 eV/Å, at the k-point (¼, ¼, ¼). Charged cells have Kumagai and Oba's correction, with r²SCAN's static permittivity (a mean of 9.4), and the two cells are aligned by the potential at the atoms farthest from the cores. A charge counts only where our own test finds its carriers bound to the defect, and not spread through the cell or along a core. A carrier that only a hybrid's own relaxation would trap is missed.", "search": "At the core the learned potential PET-MAD made 62 relaxations, from unlike sites and from random leaps. At each charge of the main search another learned potential relaxed 42 starts. In 172 more in all, a neighbour had filled the vacancy. DFT relaxed 30 structures: the lowest of those and some sites picked for their strain or bonding, and at other charges its own lowest and some with a bond opened. The perfect crystal was searched likewise, with 6 in DFT.", "known_errors": "This kind of calculation missed its small check against measurements. In Si, r²SCAN binds neutral O 44% and neutral B 90% more strongly than measured, and neutral Au 53% more weakly, though measurements average over sites. A weaker check of sites, mostly against images of nitride alloys, passed with 9 of 10: in eight cases in GaN, AlN and diamond (four from one experiment) r²SCAN puts the solute on the observed side of the core, as its size alone would, and in GaN it picks the dislocation that gathers more Al, but not the one that gathers more Mg. Binding energies in other hosts, and the charge levels, are unchecked. In 15 repeats, a cell with 1.8 times the atoms changed r²SCAN's binding by 0.025 eV (3%) on average, and by up to 0.08 eV (20%) for a charged dopant in GaAs. In 5, a longer line changed it by 0.016 eV (1%) on average. In 29 random cases, two searches from different seeds, one twice as wide and neither with exchanges of atoms, gave main values within 0.05 eV in 25. For a vacancy and an interstitial in SiC they differed by 0.6 and 0.7 eV (19 and 66%). In 6 cases the energy at some charge differed by over 0.1 eV, so the other charges and the levels are less sure. On 67 bindings in 14 semiconductors, r²SCAN in VASP differed by 0.024 eV (2%) on average, and at most by 0.18 eV (43%), for Cu in InP. That leaves out five in which VASP ended in another spin state, and those in which it gave no value. In 58 tests of r²SCAN, PBEsol and RPBE on small cells, these settings gave forces within 0.5% of those at 600 eV with the default cores.", "doubts": ["A charged defect's binding here includes the electrostatic potential of a charged line, which depends on the distance to the other core, and in a real crystal on its screening.", "Some of these results are doubtful; see the notes after them."], "charge": {"at_the_core": -1, "in_the_perfect_crystal": -1}, "binding_energy_eV": {"r²SCAN": 1.02, "HSE06": 1.08, "dielectric-dependent r²SCAN hybrid": 1.04}, "agreement": "All find attraction. They span 0.06 eV, or 6% of their mean size.", "by_charge": {"+3": {"r²SCAN at the core": "3 As + 1 B at 1.85–2.54 Å from the defect's middle, 0.0 μB, but not stable while the clean core is neutral, so the core itself may hold these carriers", "r²SCAN in the perfect crystal": "not calculated"}, "+2": {"r²SCAN at the core": "3 As + 1 B at 1.83–2.56 Å from the defect's middle, 1.0 μB, but not stable while the clean core is neutral, so the core itself may hold these carriers", "r²SCAN in the perfect crystal": "4 As at 2.07 Å from the defect's middle, 1.0 μB, and metastable, as freeing carriers to a band gains 0.20 eV"}, "+1": {"r²SCAN at the core": "3 As + 1 B at 1.75–2.31 Å from the defect's middle, 0.0 μB", "r²SCAN in the perfect crystal": "4 As at 2.04–2.05 Å from the defect's middle, 0.0 μB", "binding_eV": {"r²SCAN": 1.44, "HSE06": 1.74}}, "0": {"r²SCAN at the core": "4 As at 2.03–2.22 Å from the defect's middle, 1.0 μB", "r²SCAN in the perfect crystal": "4 As at 2.06 Å from the defect's middle, 3.0 μB", "binding_eV": {"r²SCAN": 1.18, "HSE06": 1.23}}, "−1": {"r²SCAN at the core": "4 As at 2.00–2.19 Å from the defect's middle, 0.0 μB", "r²SCAN in the perfect crystal": "4 As at 2.02–2.03 Å from the defect's middle, 0.0 μB", "binding_eV": {"r²SCAN": 1.02, "HSE06": 1.08}}, "−2": {"r²SCAN at the core": "changes the other dislocation's bonds, probably by passing carriers to it", "r²SCAN in the perfect crystal": "4 As at 2.00 Å from the defect's middle, 1.0 μB"}, "−3": {"r²SCAN at the core": "changes the other dislocation's bonds, probably by passing carriers to it", "r²SCAN in the perfect crystal": "4 As at 1.97–1.98 Å from the defect's middle, 0.0 μB"}}, "charge_levels": {"about": "Transitions between the charges that count, in eV above the perfect crystal's valence edge, so with no shallow, hydrogen-like ones. HSE06 has only the charges that r²SCAN makes stable, or nearly so, in or near its gap, at the core or in the crystal. The core's are given only within the window in which the clean core stays neutral, as judged by the clean array's bands and by opening a bond to trap two carriers.", "r²SCAN": {"crystal's_gap": 1.4, "in_the_perfect_crystal": {"0/−1": 0.45, "−1/−2": 0.89, "−2/−3": 1.32}, "window": [0.11, 0.7], "at_the_core": {"+1/0": 0.22, "0/−1": 0.6}, "binding_eV_with_the_Fermi_level_at_the_window's_ends": [1.29, 1.02]}, "HSE06": {"crystal's_gap": 1.84, "in_the_perfect_crystal": {"0/−1": 0.74, "−1/−2": 1.16, "−2/−3": 1.57}, "window": [0.12, 1.16], "at_the_core": {"+1/0": 0.44, "0/−1": 0.88}, "binding_eV_with_the_Fermi_level_at_the_window's_ends": [1.54, 1.08]}}, "structures_in_r²SCAN": {"about": "Of the main states. Atoms are given in Å from the middle of the defect, with z along the line, and at the core y normal to {111}. The crystal's nearest neighbours are 2.07 Å apart.", "clean_core": {"period_ang": 6.77, "in_6.77_ang_of_line": {"rings_of_3_4_5_or_7_atoms": {"5": 3}, "atoms_without_their_four_usual_neighbours": {"B bonded to 3 As and 1 B": 2}}, "shortest_and_longest_bonds_ang": {"B–As": [2.0, 2.19], "B–B": [1.82, 1.82]}, "least_and_greatest_bond_angle_deg": [87, 130]}, "at_the_core": {"ang_from_the_core's_middle": 3.0, "side": "away from the extra half-plane (stretched)", "clean_site's_Voronoi_volume_percent_over_the_crystal's": 6.6, "clean_site's_neighbours": {"As": 4}, "electron's_potential_energy_at_the_clean_site_over_the_far_atoms'_eV": -0.07, "nearest_atoms": "4 As at 2.00–2.19 Å from the defect's middle", "ang_off_its_site": 0.0, "host_atoms_that_moved_over_0.3_bonds": 0, "moment_added_to_the_cell_muB": 0.0, "charge_correction_eV": 0.1, "atoms": ["As 1.06 -0.53 1.61", "As 0.96 -0.79 -1.62", "As 0.19 2.00 0.59", "As -2.05 -0.59 -0.50", "B 1.14 2.65 -1.26", "B 0.94 -2.70 1.52", "B -3.08 0.00 1.17", "B 0.06 0.03 3.35", "B 0.02 -0.06 -3.36", "B 2.97 -0.10 -1.62", "B -2.06 -2.71 -0.36", "B 0.97 -2.83 -1.83", "B 3.05 -0.02 1.78", "B -1.52 2.91 1.47", "As -1.99 -0.63 2.97", "As 0.26 2.00 -3.07"]}, "in_the_perfect_crystal": {"nearest_atoms": "4 As at 2.02–2.03 Å from the defect's middle", "ang_off_its_site": 0.0, "host_atoms_that_moved_over_0.3_bonds": 0, "moment_added_to_the_cell_muB": 0.0, "charge_correction_eV": 0.1, "atoms": ["As -1.89 -0.71 0.06", "As 0.03 2.02 -0.06", "As 0.97 -0.61 -1.67", "As 0.90 -0.71 1.67", "B -2.89 -0.01 -1.65", "B 2.88 -0.01 1.67", "B -0.95 2.73 1.65", "B 0.97 -2.71 -1.67", "B 0.02 0.01 -3.39", "B 0.00 -0.02 3.39", "B -0.96 2.78 -1.70", "B 1.95 2.78 -0.02", "B -2.94 -0.02 1.70", "B 0.97 -2.76 1.71", "B 2.93 0.01 -1.72", "B -1.97 -2.76 0.02"]}}, "notes_on_the_results": {"doubts": ["In r²SCAN the clean cell would itself take up charge at that Fermi level, so the neutral line isn't the true reference there."]}, "run_times": ["r²SCAN relaxation of the host alone in the dipole's cell, with a search for lower electronic states, in our DFT code (576 atoms): 33 s on one H100.", "a search of a defect's sites and shapes, with the learned potential PET-MAD, 2 runs (576 atoms): 355 to 376 s each on 16 vCPUs (AMD EPYC 9755).", "r²SCAN relaxation of the defect in the dipole's cell, with a search for lower electronic states, in our DFT code, 30 runs (575 atoms): 22 to 128 s each on one H100.", "relaxations with a learned potential, and not DFT, 27 runs (575 atoms): 4 to 14 s each on one shared H100.", "HSE06 single point of the defect in the dipole's cell, with a search for lower electronic states, in our DFT code, 5 runs (575 atoms): 38 to 69 s each on one H100.", "HSE06 single point of the host alone in the dipole's cell, with a search for lower electronic states, in our DFT code (576 atoms): 39 s on one H100.", "r²SCAN relaxation of carriers that the clean core traps, in the dipole's cell, with a search for lower electronic states, in our DFT code, 2 runs (576 atoms): 32 to 42 s each on one H100.", "dielectric-dependent r²SCAN hybrid single point of the defect in the dipole's cell, with a search for lower electronic states, in our DFT code (575 atoms): 68 s on one H100.", "dielectric-dependent r²SCAN hybrid single point of the host alone in the dipole's cell, with a search for lower electronic states, in our DFT code (576 atoms): 48 s on one H100.", "r²SCAN relaxation of the host alone in the perfect supercell, with a search for lower electronic states, in our DFT code (576 atoms): 20 s on one H100.", "r²SCAN relaxation of the defect in the perfect supercell, with a search for lower electronic states, in our DFT code, 6 runs (575 atoms): 27 to 122 s each on one H100.", "HSE06 single point of the defect in the perfect supercell, with a search for lower electronic states, in our DFT code, 6 runs (575 atoms): 41 to 195 s each on one H100.", "HSE06 single point of the host alone in the perfect supercell, with a search for lower electronic states, in our DFT code (576 atoms): 38 s on one H100.", "dielectric-dependent r²SCAN hybrid single point of the defect in the perfect supercell, with a search for lower electronic states, in our DFT code (575 atoms): 53 s on one H100.", "dielectric-dependent r²SCAN hybrid single point of the host alone in the perfect supercell, with a search for lower electronic states, in our DFT code (576 atoms): 47 s on one H100."]}